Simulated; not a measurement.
{"formula": "WSe6ICl6", "space_group": "P-1", "property": "relaxed structure and formation energy", "method": {"name": "r²SCAN+U+rVV10 (U = 3 eV on W)", "program": "dft", "known_error": "On oxides and halides with a U in our tests, it missed measured formation enthalpies by 0.03 eV per atom and volumes by 2% on average. Its competing phases and elements may have used one too. Put on one zero, their energies agreed within 0.13 meV per atom in nine of ten, but about one magnetic run in fifty ended in another state."}, "notes": ["The values with spin–orbit coupling rest on a further run, with no atom moved and the spins started along c. All the others leave it out.", "The hull is built from a list of measured and predicted phases of these elements, in the same method. Most of those were relaxed by a learned potential and then loosely by DFT, which in a few left the potential's cell as it was.", "The energies of the metals with a U, and of O₂, F₂ and Cl₂, each have a shift that is fitted to measured formation enthalpies.", "A label such as Se1 counts that element's sites, in the structure's order.", "Our list of phases has no other structure of this formula, so none was compared.", "The formation energy isn't corrected for spin–orbit coupling.", "The magnetic orders were compared without spin–orbit coupling, which is strong on W, and can change which is lowest.", "r²SCAN+U+rVV10 can choose the wrong magnetic order, or give one to a crystal that really has none.", "A U can give moments to a compound with one d electron that really has none, as it does the metal SrVO₃, and VO₂, whose ions really pair."], "caution": "Some of these results are doubtful; see the notes after them.", "values": {"formation_energy_eV_per_atom": -0.477, "energy_above_hull_meV_per_atom": 0, "band_gap_eV": 1.06, "gap_is_direct": false, "least_direct_gap_eV": 1.18, "density_g_per_cm3": 4.26, "volume_Å3_per_atom": 27.79, "magnetic_order": "ferromagnetic", "kind_of_order_is_decided_in_this_method": false, "net_moment_μB_per_formula_unit": 1.0, "band_gap_with_spin_orbit_eV": 1.02, "dimensions_of_bonding": 1, "is_polar": false, "nearest_neighbours_Å": {"Se–Se": 2.29, "W–Cl": 2.33, "Se–I": 2.76}, "neighbours": {"W": "6 Cl (2 at 2.33, 2 at 2.34 and 2 at 2.35 Å) [WCl₆ octahedron]", "Se1": "2 Se at 2.40 Å (99° apart) and 1 I at 2.76 Å", "Se2 and Se3": "2 Se at 2.29 to 2.40 Å (104° apart)", "I": "2 Se at 2.76 Å (180° apart)", "Cl1, Cl2 and Cl3": "1 W at 2.33 to 2.35 Å"}, "lowest_mixture_of_other_formulas": [{"formula": "W2Se17Cl12", "space_group": "P-1", "share_of_atoms": 0.738, "formation_energy_eV_per_atom": -0.418, "structure_is_from": "the Materials Project"}, {"formula": "WCl6", "space_group": "R-3", "share_of_atoms": 0.167, "formation_energy_eV_per_atom": -0.898, "structure_is_from": "the Materials Project"}, {"formula": "SeI3", "space_group": "C2/m", "share_of_atoms": 0.095, "formation_energy_eV_per_atom": -0.006, "structure_is_from": "OQMD"}], "energy_above_that_mixture_meV_per_atom": -18}, "structure": {"cell": {"a": 6.666, "b": 7.407, "c": 8.014, "alpha": 92.51, "beta": 98.06, "gamma": 95.83}, "sites": [["W", "1a", 0, 0, 0], ["Se", "2i", 0.3533, 0.7215, 0.6235], ["Se", "2i", 0.4366, 0.4822, 0.2274], ["Se", "2i", 0.4762, 0.2449, 0.62], ["I", "1g", 0, 0.5, 0.5], ["Cl", "2i", 0.0841, 0.0131, 0.2939], ["Cl", "2i", 0.1244, 0.7181, 0.983], ["Cl", "2i", 0.3237, 0.1439, 0.9735]], "relaxed_in": "r²SCAN+U+rVV10 (U = 3 eV on W)", "before_relaxation": {"source": "a calculated one from the Materials Project", "space_group": "P-1", "cell": {"a": 6.905, "b": 7.815, "c": 8.426, "alpha": 92.67, "beta": 97.22, "gamma": 96.93}, "sites": [["W", "1a", 0, 0, 0], ["Se", "2i", 0.3502, 0.7079, 0.6184], ["Se", "2i", 0.4452, 0.4811, 0.2372], ["Se", "2i", 0.4803, 0.2555, 0.6172], ["I", "1g", 0, 0.5, 0.5], ["Cl", "2i", 0.0763, 0.0133, 0.2792], ["Cl", "2i", 0.1213, 0.7343, 0.9829], ["Cl", "2i", 0.3144, 0.144, 0.9783]]}}, "notes_on_the_results": {"notes": ["DFT reaches this structure both by itself and after a learned potential has taken the relaxation's first steps. No distortion of lower symmetry was looked for, except any that an order of spins or orbitals brings, so the crystal may be unstable against one.", "The lowest orders that were compared lie within 1 meV per magnetic atom of each other, so in this method the crystal would order only below about 10 K, if at all, unless other pairs of spins couple more strongly.", "The strongest bonds, judged by their lengths, form chains and separate WCl₆ groups, and the shortest contact between those is Se–Cl at 3.12 Å.", "The formation energy is relative to W's fitted energy, trigonal Se, solid I₂ and Cl₂'s fitted energy.", "The magnetic order is undecided, since the lowest states are too close to rank with confidence.", "The gap depends on the order: in r²SCAN+U+rVV10 and on the same k-points, another state, with opposed spins and no net moment, has a gap that is 0.17 eV wider.", "Occupations of the d shells' natural orbitals, out of 1 for each spin, with U = 3 eV on W: W, majority 0.97, 0.45, 0.44, 0.34, 0.32 and minority 0.42 × 2, 0.28, 0.27, 0.21.", "The electrons with a U may settle in several states, and this is the lowest that a search found in this cell.", "The band gap is indirect, from a point near k = (0.26, 0.29, −0.49) to Γ. Both edges of the gap belong to the majority spin. The least direct gap within one spin lies at the zone-boundary point k = (0, 0, 0.5). Here k is in the reciprocal axes of the conventional cell.", "The gap in r²SCAN+U+rVV10 may be too narrow, but a U on Mo or W can also open a gap in a crystal that is really a metal."]}, "run_times": {"relaxation_and_ground_state": ["r²SCAN+U+rVV10 single point, 19 runs (spin-polarised): from 9 s (14 atoms, 24 k-points, light settings) to 20 s (28 atoms, 15 k-points, light settings) on 16 vCPUs (AMD EPYC), summing to 4.2 min.", "r²SCAN+U+rVV10 single point (14 atoms, 30 k-points, light settings): 18 s on 4 vCPUs (AMD EPYC).", "r²SCAN+U+rVV10 search for the lowest filling of the orbitals, 3 runs (14 atoms, 8 k-points, spin-polarised, light settings): 43 s to 8.5 min each on 4 vCPUs (AMD EPYC), summing to 16 min.", "r²SCAN+U+rVV10 relaxation, 6 runs (spin-polarised): from 14 s (14 atoms, 3×3×3 k-mesh, 2 steps) to 63 s (28 atoms, 60 k-points, 2 steps) on 16 vCPUs (AMD EPYC), summing to 4.0 min.", "r²SCAN+U+rVV10 single point with band energies, 4 runs (14 atoms, spin-polarised): from 16 s (3×3×3 k-mesh, bands at 17 k-points) to 39 s (120 k-points, bands at 112 k-points) on 16 vCPUs (AMD EPYC), summing to 1.9 min.", "r²SCAN+U+rVV10+SOC single point with band energies (14 atoms, 3×3×3 k-mesh, bands at 17 k-points): 3.7 min on 16 vCPUs (AMD EPYC).", "Together these used 4.7 vCPU-hours."]}}